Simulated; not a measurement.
{"series": "Responses to fields and strains: AlN with n Ca on cation sites and n Hf on cation sites, in a cell of 48 formula units, as a film at +2% strain", "what_changes": "the number n", "about": "These values are gathered from the members' own records, and the series may have further members that aren't given here. A pair of members is compared in the methods that have both. The methods disagree on it if two put it in opposite orders, each by more than any stated margin, and it's otherwise too close to tell if one is within that margin. Signs are counted likewise. A percentage is null where the mean size is within the margin. Agreement between methods doesn't show that they're right.", "quantities": [{"quantity": "the wurtzite phase's static permittivity along c", "methods_and_checks": ["DFT, for one domain at 0 K, from structures that the learned potential PET-MAD proposed. Each functional has its own relaxations. Against measurements, the static permittivity of stress-free cells in r²SCAN+rVV10 had errors of −35 to +15% (9 values) in AlN and its alloys."], "members": [{"member": "n = 0 (Al48N48)", "r²SCAN+rVV10": 9.54, "r²SCAN": 9.54, "PBEsol": 10.27, "LDA": 9.99}, {"member": "n = 4 (Al40Ca4Hf4N48)", "r²SCAN+rVV10": 11.61, "r²SCAN": 11.62, "PBEsol": 12.57, "LDA": 12.3}, {"member": "n = 8 (Al32Ca8Hf8N48)", "r²SCAN+rVV10": 13.11, "r²SCAN": 13.28, "PBEsol": 14.11, "LDA": 13.79}], "agreement": {"margin": 0.05, "all methods": {"on_each_member's_sign": {"agree": 3, "disagree": 0}, "on_each_pair's_order": {"agree": 3, "disagree": 0}}, "r²SCAN against r²SCAN+rVV10": {"on_each_member's_sign": {"agree": 3, "disagree": 0}, "on_each_pair's_order": {"agree": 3, "disagree": 0}, "mean_difference": 0.06, "mean_absolute_difference_as_percent_of_the_mean_size": 0.5, "mean_absolute_difference_in_changes_between_members_as_percent_of_their_mean_size": 4.8}, "PBEsol against r²SCAN+rVV10": {"on_each_member's_sign": {"agree": 3, "disagree": 0}, "on_each_pair's_order": {"agree": 3, "disagree": 0}, "mean_difference": 0.897, "mean_absolute_difference_as_percent_of_the_mean_size": 7.9, "mean_absolute_difference_in_changes_between_members_as_percent_of_their_mean_size": 7.6}, "LDA against r²SCAN+rVV10": {"on_each_member's_sign": {"agree": 3, "disagree": 0}, "on_each_pair's_order": {"agree": 3, "disagree": 0}, "mean_difference": 0.607, "mean_absolute_difference_as_percent_of_the_mean_size": 5.3, "mean_absolute_difference_in_changes_between_members_as_percent_of_their_mean_size": 6.7}}}, {"quantity": "the wurtzite phase's e33, in C/m²", "methods_and_checks": ["DFT, for one domain at 0 K, from structures that the learned potential PET-MAD proposed. Each functional has its own relaxations. Against measurements, the constants e of stress-free cells in r²SCAN+rVV10 had errors of −13 to +24% (14 values) in AlN and its alloys."], "members": [{"member": "n = 0 (Al48N48)", "r²SCAN+rVV10": 1.9, "r²SCAN": 1.85, "PBEsol": 2.0, "LDA": 2.07}, {"member": "n = 4 (Al40Ca4Hf4N48)", "r²SCAN+rVV10": 2.24, "r²SCAN": 2.17, "PBEsol": 2.39, "LDA": 2.49}, {"member": "n = 8 (Al32Ca8Hf8N48)", "r²SCAN+rVV10": 2.23, "r²SCAN": 2.11, "PBEsol": 2.41, "LDA": 2.58}], "agreement": {"margin": 0.015, "all methods": {"on_each_member's_sign": {"agree": 3, "disagree": 0}, "on_each_pair's_order": {"agree": 2, "disagree": 1}}, "r²SCAN against r²SCAN+rVV10": {"on_each_member's_sign": {"agree": 3, "disagree": 0}, "on_each_pair's_order": {"agree": 2, "disagree": 0, "too_close_to_tell": 1}, "mean_difference": -0.08, "mean_absolute_difference_as_percent_of_the_mean_size": 3.8, "mean_absolute_difference_in_changes_between_members_as_percent_of_their_mean_size": 20.6}, "PBEsol against r²SCAN+rVV10": {"on_each_member's_sign": {"agree": 3, "disagree": 0}, "on_each_pair's_order": {"agree": 2, "disagree": 0, "too_close_to_tell": 1}, "mean_difference": 0.143, "mean_absolute_difference_as_percent_of_the_mean_size": 6.8, "mean_absolute_difference_in_changes_between_members_as_percent_of_their_mean_size": 23.5}, "LDA against r²SCAN+rVV10": {"on_each_member's_sign": {"agree": 3, "disagree": 0}, "on_each_pair's_order": {"agree": 2, "disagree": 0, "too_close_to_tell": 1}, "mean_difference": 0.257, "mean_absolute_difference_as_percent_of_the_mean_size": 12.1, "mean_absolute_difference_in_changes_between_members_as_percent_of_their_mean_size": 52.9}}}, {"quantity": "the wurtzite phase's d33 with its plane clamped, in pm/V", "methods_and_checks": ["DFT, for one domain at 0 K, from structures that the learned potential PET-MAD proposed. Each functional has its own relaxations. Against measurements, the constants d of stress-free cells in r²SCAN+rVV10 had errors of −22 to +28% (9 values) in AlN and its alloys."], "members": [{"member": "n = 0 (Al48N48)", "r²SCAN+rVV10": 5.85, "r²SCAN": 5.7, "PBEsol": 6.8, "LDA": 6.71}, {"member": "n = 4 (Al40Ca4Hf4N48)", "r²SCAN+rVV10": 9.2, "r²SCAN": 8.89, "PBEsol": 11.02, "LDA": 11.08}, {"member": "n = 8 (Al32Ca8Hf8N48)", "r²SCAN+rVV10": 11.85, "r²SCAN": 11.12, "PBEsol": 14.34, "LDA": 14.93}], "agreement": {"margin": 0.05, "all methods": {"on_each_member's_sign": {"agree": 3, "disagree": 0}, "on_each_pair's_order": {"agree": 3, "disagree": 0}}, "r²SCAN against r²SCAN+rVV10": {"on_each_member's_sign": {"agree": 3, "disagree": 0}, "on_each_pair's_order": {"agree": 3, "disagree": 0}, "mean_difference": -0.397, "mean_absolute_difference_as_percent_of_the_mean_size": 4.4, "mean_absolute_difference_in_changes_between_members_as_percent_of_their_mean_size": 9.7}, "PBEsol against r²SCAN+rVV10": {"on_each_member's_sign": {"agree": 3, "disagree": 0}, "on_each_pair's_order": {"agree": 3, "disagree": 0}, "mean_difference": 1.75, "mean_absolute_difference_as_percent_of_the_mean_size": 19.6, "mean_absolute_difference_in_changes_between_members_as_percent_of_their_mean_size": 25.7}, "LDA against r²SCAN+rVV10": {"on_each_member's_sign": {"agree": 3, "disagree": 0}, "on_each_pair's_order": {"agree": 3, "disagree": 0}, "mean_difference": 1.94, "mean_absolute_difference_as_percent_of_the_mean_size": 21.6, "mean_absolute_difference_in_changes_between_members_as_percent_of_their_mean_size": 37.0}}}, {"quantity": "the wurtzite phase's thickness coupling kt², in %", "methods_and_checks": ["DFT, for one domain at 0 K, from structures that the learned potential PET-MAD proposed. Each functional has its own relaxations. Against measurements, the coupling of stress-free cells in r²SCAN+rVV10 had errors of −4 to +94% (7 values) in AlN and its alloys."], "members": [{"member": "n = 0 (Al48N48)", "r²SCAN+rVV10": 11.6, "r²SCAN": 11.1, "PBEsol": 13.0, "LDA": 13.6}, {"member": "n = 4 (Al40Ca4Hf4N48)", "r²SCAN+rVV10": 16.7, "r²SCAN": 15.8, "PBEsol": 19.1, "LDA": 20.2}, {"member": "n = 8 (Al32Ca8Hf8N48)", "r²SCAN+rVV10": 18.6, "r²SCAN": 16.6, "PBEsol": 21.6, "LDA": 24.0}], "agreement": {"margin": 0.15, "all methods": {"on_each_member's_sign": {"agree": 3, "disagree": 0}, "on_each_pair's_order": {"agree": 3, "disagree": 0}}, "r²SCAN against r²SCAN+rVV10": {"on_each_member's_sign": {"agree": 3, "disagree": 0}, "on_each_pair's_order": {"agree": 3, "disagree": 0}, "mean_difference": -1.13, "mean_absolute_difference_as_percent_of_the_mean_size": 7.2, "mean_absolute_difference_in_changes_between_members_as_percent_of_their_mean_size": 21.4}, "PBEsol against r²SCAN+rVV10": {"on_each_member's_sign": {"agree": 3, "disagree": 0}, "on_each_pair's_order": {"agree": 3, "disagree": 0}, "mean_difference": 2.27, "mean_absolute_difference_as_percent_of_the_mean_size": 14.5, "mean_absolute_difference_in_changes_between_members_as_percent_of_their_mean_size": 22.9}, "LDA against r²SCAN+rVV10": {"on_each_member's_sign": {"agree": 3, "disagree": 0}, "on_each_pair's_order": {"agree": 3, "disagree": 0}, "mean_difference": 3.63, "mean_absolute_difference_as_percent_of_the_mean_size": 23.2, "mean_absolute_difference_in_changes_between_members_as_percent_of_their_mean_size": 48.6}}}, {"quantity": "the wurtzite phase's C33, in GPa", "methods_and_checks": ["DFT, for one domain at 0 K, from structures that the learned potential PET-MAD proposed. Each functional has its own relaxations. Against measurements, the stiffness of stress-free cells in r²SCAN+rVV10 had errors of −16 to +14% (19 values) in AlN and its alloys."], "members": [{"member": "n = 0 (Al48N48)", "r²SCAN+rVV10": 324.0, "r²SCAN": 325.0, "PBEsol": 295.0, "LDA": 308.0}, {"member": "n = 4 (Al40Ca4Hf4N48)", "r²SCAN+rVV10": 243.0, "r²SCAN": 244.0, "PBEsol": 217.0, "LDA": 225.0}, {"member": "n = 8 (Al32Ca8Hf8N48)", "r²SCAN+rVV10": 189.0, "r²SCAN": 190.0, "PBEsol": 168.0, "LDA": 173.0}], "agreement": {"margin": 1.5, "all methods": {"on_each_member's_sign": {"agree": 3, "disagree": 0}, "on_each_pair's_order": {"agree": 3, "disagree": 0}}, "r²SCAN against r²SCAN+rVV10": {"on_each_member's_sign": {"agree": 3, "disagree": 0}, "on_each_pair's_order": {"agree": 3, "disagree": 0}, "mean_difference": 1.0, "mean_absolute_difference_as_percent_of_the_mean_size": 0.4, "mean_absolute_difference_in_changes_between_members_as_percent_of_their_mean_size": 0.0}, "PBEsol against r²SCAN+rVV10": {"on_each_member's_sign": {"agree": 3, "disagree": 0}, "on_each_pair's_order": {"agree": 3, "disagree": 0}, "mean_difference": -25.3, "mean_absolute_difference_as_percent_of_the_mean_size": 10.1, "mean_absolute_difference_in_changes_between_members_as_percent_of_their_mean_size": 5.9}, "LDA against r²SCAN+rVV10": {"on_each_member's_sign": {"agree": 3, "disagree": 0}, "on_each_pair's_order": {"agree": 3, "disagree": 0}, "mean_difference": -16.7, "mean_absolute_difference_as_percent_of_the_mean_size": 6.6, "mean_absolute_difference_in_changes_between_members_as_percent_of_their_mean_size": 1.5}}}]}